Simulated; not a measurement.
{"formula": "LaTiSbO6", "space_group": "P312", "property": "lattice thermal conductivity", "of": {"temperature_K": 600}, "method": {"name": "the phonons' Boltzmann equation with three-phonon, four-phonon and isotope scattering, and wave-like tunnelling between branches, on forces from r²SCAN", "program": "The DFT code, phono3py 4.13 and FourPhonon 1.3, with our own scripts for the force constants", "known_error": "In our test of r²SCAN near 300 K on 7 crystals with such strongly damped phonons, it was typically a factor of 1.4 from the measured value, and mostly too low."}, "notes": ["The crystal is taken as perfectly ordered, and any mixing of its elements on one kind of site, as in a solid solution, would usually lower the conductivity, and greatly if their masses differ widely.", "The conductivity is a mean over directions, for the perfect lattice as it is at 0 K, whether or not that survives to this temperature.", "The force constants were fitted to the forces in 158 randomly displaced supercells, with Born charges found by perturbation theory with r²SCAN.", "The strongest bonds set the cubic forces' share, which says little of a loosely held atom.", "The carriers' medians are weighted by the heat that each mode carries, and that of the free path needn't be the product of the other two. These medians follow whichever modes still carry the heat, so more scattering can raise them.", "Branches are counted from the lowest at each wavevector.", "The phonons' mesh has 1,331 wavevectors, and a listed mode's share of the heat is that of all its equivalent wavevectors together. The modes nearest Γ also stand for the longer waves that the mesh misses, so their shares, and those of the lowest frequencies, depend on the mesh.", "Tunnelling between branches is in the conductivity, and is left out of the shares of the heat and of the medians.", "Wavevectors q are in the reciprocal axes of the conventional cell.", "The values leave out spin–orbit coupling.", "The remaining notes are on the crystal's structure and ground state.", "In a wide-gap oxide of Ti, V, Nb, Ta, Mo or W, the gap in r²SCAN is typically 0 to 15% below the measured edge of absorption, by our tests."], "caution": "Some of these results are doubtful; see the notes after them.", "structure": {"cell": {"a": 5.225, "c": 5.187}, "sites": [["La", "1a", 0, 0, 0], ["Ti", "1d", "1/3", "2/3", 0.5], ["Sb", "1f", "2/3", "1/3", 0.5], ["O", "6l", 0.0019, 0.3754, 0.289]], "relaxed_in": "r²SCAN", "starting_structure": "a calculated one from the Materials Project"}, "values": {"conductivity_W_per_m_K": 2.7, "conductivity_by_axis_W_per_m_K": {"a": 2.9, "b": 2.9, "c": 2.3}, "isotopically_pure_conductivity_W_per_m_K": 2.7, "conductivity_in_100_nm_grains_W_per_m_K": 2.3, "conductivity_by_axis_within_one_100_nm_grain_W_per_m_K": {"a": 2.5, "b": 2.5, "c": 2.0}, "frequency_below_which_heat_is_carried_in_100_nm_grains_cm-1": {"50%": 72, "90%": 289}, "percent_of_heat_by_the_lowest_three_branches_in_100_nm_grains": 72, "lattice_thermal_diffusivity_mm2_per_s": 0.94, "isochoric_heat_capacity_MJ_per_m3_K": 2.81, "heat_carriers": {"median_free_path_nm": 6.7, "median_speed_km_per_s": 2.8, "median_lifetime_ps": 2.5, "percent_of_heat_capacity_that_carries_half_the_heat": 1.8}, "frequency_below_which_heat_is_carried_cm-1": {"50%": 65, "90%": 264}, "percent_of_heat_by_frequency_cm-1": {"0 to 50": 32, "50 to 100": 42, "100 to 150": 8, "150 to 200": 6, "200 to 250": 2, "250 to 300": 3, "300 to 350": 3, "350 to 400": 1, "over 400": 4}, "percent_of_heat_by_branch": {"1": 27, "2": 27, "3": 21, "4": 2, "5": 2, "6": 3, "7 to 27": 17}, "modes_that_carry_the_most_heat": [{"branch": 3, "at": "q = (1/11, 0, 0)", "equivalent_wavevectors": 6, "frequency_cm-1": 46, "speed_km_per_s": 6.7, "lifetime_ps": 9.9, "percent_of_heat": 5.8}, {"branch": 1, "at": "q = (1/11, 0, 1/11)", "equivalent_wavevectors": 12, "frequency_cm-1": 28, "speed_km_per_s": 3.5, "lifetime_ps": 15, "percent_of_heat": 3.9}, {"branch": 2, "at": "q = (1/11, 0, 1/11)", "equivalent_wavevectors": 12, "frequency_cm-1": 29, "speed_km_per_s": 3.5, "lifetime_ps": 14, "percent_of_heat": 3.6}, {"branch": 3, "at": "q = (1/11, 0, 1/11)", "equivalent_wavevectors": 12, "frequency_cm-1": 56, "speed_km_per_s": 6.2, "lifetime_ps": 3.2, "percent_of_heat": 2.7}, {"branch": 3, "at": "q = (0, 0, 1/11)", "equivalent_wavevectors": 2, "frequency_cm-1": 32, "speed_km_per_s": 5.4, "lifetime_ps": 19, "percent_of_heat": 2.2}, {"branch": 2, "at": "q = (1/11, 0, 0)", "equivalent_wavevectors": 6, "frequency_cm-1": 26, "speed_km_per_s": 3.9, "lifetime_ps": 10, "percent_of_heat": 2.0}, {"branch": 2, "at": "q = (1/11, 1/11, 0)", "equivalent_wavevectors": 6, "frequency_cm-1": 40, "speed_km_per_s": 3.5, "lifetime_ps": 11, "percent_of_heat": 1.3}, {"branch": 2, "at": "q = (1/11, 0, 2/11)", "equivalent_wavevectors": 12, "frequency_cm-1": 46, "speed_km_per_s": 3.5, "lifetime_ps": 5.4, "percent_of_heat": 1.1}], "heat_capacity_weighted_anharmonic_linewidth_percent_of_frequency": 4.5, "cubic_forces_at_classical_thermal_displacements_percent_of_harmonic": 21, "four_phonon_percent_of_heat_carrying_phonons_scattering": 9, "tunnelling_percent_of_conductivity": 17}, "ground_state": {"method": "r²SCAN", "program": "dft", "energy_above_hull_meV_per_atom": 8, "magnetic_order": "none"}, "notes_on_the_results": {"notes": ["The conductivity would be 8% higher without four-phonon scattering, and 1% lower in the relaxation-time approximation.", "Our own correction for the longest sound waves, which phono3py's mesh samples poorly, gives 8% of the conductivity.", "The grains' walls are taken to scatter every phonon. The conductivity in grains includes 0.45 W/(m K) of tunnelling, which was calculated again with the walls' scattering added to the modes' widths. The values by axis within one grain include tunnelling.", "Tunnelling isn't calculated again for the mean values without four-phonon scattering and with one isotope of each element, but is held at 0.45 W/(m K).", "By the fitted force constants, the lowest optical mode at Γ is 111 cm⁻¹, moving the atoms mostly along c, with 43% of its kinetic energy on La, 33% on Sb and 16% on O; and the lowest mode of the waves that double the cell, at L, is 11 cm⁻¹, moving the atoms mostly perpendicular to c, with 65% of its kinetic energy on La, 14% on O and 13% on Sb. Under 40 cm⁻¹ the fit can be off by tens of cm⁻¹, and can hide a weak instability. A mode can be low because its atoms are heavy, so these shares needn't show which atom is held most loosely.", "At 600 K its phonons are strongly damped. Heat then also shifts their frequencies, which is left out, and can change the value by a third or more.", "A separate calculation of its harmonic spectrum, by frozen waves, found no imaginary mode at its own wavevectors.", "The remaining notes are on the crystal's structure and ground state.", "The crystal lies 8 meV per atom above another structure of this formula, one built by analogy with a form of LaTiTaO₆, in space group Pna2_1."]}, "run_times": {"this_property": ["Drawing of randomly displaced supercells: 2 s on 4 vCPUs (AMD EPYC).", "r²SCAN single point, 148 runs: from 10 s (27 atoms, 12 k-points) to 29 s (45 atoms, 9 k-points) on 4 vCPUs (AMD EPYC), summing to 41 min.", "r²SCAN single point, 14 runs (45 atoms, 12 k-points): 8 to 12 s each on 16 vCPUs (AMD EPYC), summing to 2.3 min.", "r²SCAN DFPT permittivity and Born charges with their ground state (9 atoms, 81 k-points, further k-points of its own for the field's response): 21 s on 4 vCPUs (AMD EPYC).", "phono3py and FourPhonon, phonon Boltzmann transport with three-phonon scattering and randomly sampled four-phonon processes, after a fit of force constants to given forces (9 atoms, 1,331 three-phonon q-points): 4.0 min on 16 vCPUs (AMD EPYC).", "Together these used 4.5 vCPU-hours."]}}